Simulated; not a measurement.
{"formula": "AsPSe3", "space_group": "Ima2", "property": "refractive index and optical absorption", "method": {"name": "r²SCAN+rVV10 by independent particles, moved to HSE06's gap, without excitons, local fields, phonons or spin–orbit coupling", "program": "dft", "known_error": "In our tests on 54 crystals with direct gaps over 1.2 eV, it missed the refractive index measured below the gap by 3% on average, while Abbe numbers were about a quarter too high, and absorption near the edge was often only half the measured."}, "notes": ["Local fields would lower the index and the absorption most for light polarised perpendicular to its chains.", "The onsets share the error of HSE06's gap. In our tests on 150 semiconductors to which it gave 1 to 4 eV, HSE06 missed the measured gap by 0.3 eV on average, and was up to about 1 eV too narrow in ionic ones.", "Coordinates of k are in the reciprocal axes of the conventional cell.", "The remaining notes are on the crystal's structure and ground state.", "The gap in r²SCAN+rVV10 is typically 20 to 30% too narrow, by our tests."], "structure": {"cell": {"a": 14.064, "b": 8.856, "c": 6.199}, "sites": [["As", "4b", 0.25, 0.0866, 0], ["P", "4b", 0.25, 0.067, 0.484], ["Se", "4b", 0.25, 0.6306, 0.7531], ["Se", "8c", 0.1307, 0.0323, 0.7299]], "relaxed_in": "r²SCAN+rVV10", "starting_structure": "a calculated one from the Alexandria database"}, "values": {"refractive_index_at_long_wavelengths": 2.37, "electronic_permittivity": 5.63, "refractive_index_at_589_nm": 2.69, "refractive_index_at_589_nm_by_polarisation": {"along a": 2.23, "along b": 2.63, "along c": 3.12}, "birefringence_at_long_wavelengths": 0.585, "birefringence_at_589_nm": 0.896, "abbe_number": null, "onset_of_direct_absorption_at_1_per_μm_eV": 2.24, "onset_above_band_gap_eV": 0.3, "onset_of_direct_absorption_at_10_per_μm_eV": 2.65, "direct_absorption_at_589_nm_per_μm": 0, "efficiency_of_an_ideal_solar_cell_0.5_μm_thick_by_direct_absorption_percent": 14.6}, "ground_state": {"method": "r²SCAN+rVV10", "program": "dft", "energy_above_hull_meV_per_atom": 177, "magnetic_order": "none"}, "notes_on_the_results": {"notes": ["Every transition is moved up by 0.59 eV, which makes the least direct gap 2.19 eV, as in HSE06. The band gap in HSE06 is 1.94 eV, and without phonons nothing is absorbed between the two.", "The transition across r²SCAN+rVV10's least direct gap, at a point near k = (0, 0, 0.44), is weak: its Kane energy 2|p|²/m is 0.06 eV, as a mean over polarisations (0.00 along a, 0.00 along b and 0.19 along c). The first transition at that point whose mean Kane energy is 1 eV or more lies 1.70 eV higher.", "Some polarisation reaches 1 per μm at 2.21 eV, and at 2.75 eV all of them do, a spread of 0.53 eV. By axis, it is first reached at 2.75 eV along a, 2.23 eV along b and 2.21 eV along c.", "Up to 9 eV, the mean ε₂, smoothed by 0.1 eV, has peaks of 8.7 at 3.5 eV, 6.1 at 5.6 eV and 5.1 at 7.9 eV.", "The mean index rises by 0.4244 from 656 to 486 nm, for an Abbe number of 4.0, which doesn't count, since the crystal absorbs at or near those wavelengths.", "Sunlight (AM1.5G) offers 16.1 mA/cm² above the band gap of 1.94 eV, of which a film 500 nm thick on a mirror, with no reflection at its front, absorbs 9.8 by direct transitions. With only the radiative loss of a perfect absorber with that gap, a film's efficiency would be 14.6%."]}, "run_times": {"this_property": ["HSE06 single point with band energies (10 atoms, 45 k-points, bands at 10 k-points): 44 s on 16 vCPUs (AMD EPYC).", "r²SCAN+rVV10 single point with independent-particle optics (10 atoms, 48 k-points, 133 bands, k·p interpolation between the k-points): 83 s on 4 vCPUs (AMD EPYC).", "r²SCAN+rVV10 single point with independent-particle optics (10 atoms, 48 k-points, 1 k-point for the optics, 22 empty bands): 71 s on 4 vCPUs (AMD EPYC).", "Together these used 22 vCPU-minutes."]}}